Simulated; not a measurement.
{"formula": "CaAl2O4", "space_group": "P2_1/m", "property": "point defect", "of": {"defect": "interstitial Al"}, "method": {"name": "r²SCAN supercell at one k-point, searched from several starting structures in PBEsol, corrected for its size, and set against HSE06's band edges", "program": "VASP 6.6.1, with our DFT code for the band edges and the permittivity, and pydefect 0.10.1 for the correction", "known_error": "This sort of defect wasn't checked systematically, but donors' levels deeper than 0.1 eV were 0.4 eV from measured ones on average, and anion vacancies' 0.6 eV; formation energies were 0.5 eV off for Schottky and Frenkel pairs, nearly all in halides, and a like calculation of neutral oxygen vacancies was 0.8 eV off."}, "notes": ["Charges from +3 to −1 were calculated, in a supercell of 112 atoms whose images lie 11.0 Å apart. There, at one mean-value k-point, away from Γ, VASP relaxed ten defect structures with PBEsol, and then, with r²SCAN, the best at each charge that the defect held. A relaxation stops, often at its first step in the second functional, once it is predicted to gain under 4 meV more in the first or 8 meV in the second, and that gain is counted. One that runs out of steps may have up to 50 meV left. The size correction (after Kumagai and Oba) uses a static permittivity of 8.9 to 10.4 by axis.", "The remaining notes are on the crystal's structure and ground state.", "The gap in r²SCAN is typically 20 to 30% too narrow, by our tests."], "caution": "Some of these results are doubtful; see the notes after them.", "values": {"host_band_gap_eV": 6.88, "stable_charges": [3, 2, 1, 0, -1], "transition_levels": [{"charges": "+3/+2", "above_valence_band_eV": 3.16, "below_conduction_band_eV": 3.72}, {"charges": "+2/+1", "above_valence_band_eV": 4.06, "below_conduction_band_eV": 2.82}, {"charges": "+1/0", "above_valence_band_eV": 6.03, "below_conduction_band_eV": 0.85}, {"charges": "0/-1", "above_valence_band_eV": 6.58, "below_conduction_band_eV": 0.3}], "formation_energy_with_fermi_level_at_valence_band_top_eV": {"+3": -6.57, "+2": -3.41, "+1": 0.65, "0": 6.68, "-1": 13.26}, "formation_energy_with_fermi_level_in_mid_gap_eV": 3.47, "growth_for_these_energies": {"favours_the_defect": "most", "chemical_potentials_from_elements_at_0_K_eV": {"Al": 0.0}, "in_equilibrium_with": ["elemental Al"]}, "opposite_growth": {"chemical_potentials_from_elements_at_0_K_eV": {"Al": -6.75}, "in_equilibrium_with": ["O₂ gas at 1000 K and 1 bar", "solid Ca₅Al₆O₁₄ from the Materials Project"], "adds_to_formation_energy_eV": 6.74}, "unpaired_electrons": {"+3": 0, "+2": 1, "+1": 0, "0": 1, "-1": 0}, "capture_of_a_carrier": {"charge_before": 3, "captures": "electron", "zero_phonon_line_eV": 3.72, "relaxation_energy_eV": 1.69, "mean_phonon_energy_meV": 63, "huang_rhys_factor": 26.8, "classical_barrier_to_nonradiative_capture_eV": 0.61, "emission_peak_if_radiative_eV": 2.03, "emission_width_at_300_K_eV": 0.84}}, "structure": {"cell": {"a": 5.559, "b": 3.762, "c": 7.052, "beta": 101.4}, "sites": [["Ca", "2e", 0.2312, 0.25, 0.4282], ["Al", "2e", 0.3464, 0.25, 0.8712], ["Al", "2e", 0.8442, 0.25, 0.8877], ["O", "2e", 0.0424, 0.25, 0.6969], ["O", "2e", 0.1433, 0.25, 0.0746], ["O", "2e", 0.5568, 0.25, 0.6934], ["O", "2e", 0.6421, 0.25, 0.0715]], "relaxed_in": "r²SCAN", "starting_structure": "a calculated one from the Materials Project"}, "ground_state": {"method": "r²SCAN", "program": "our DFT code", "energy_above_hull_meV_per_atom": 0, "magnetic_order": "none"}, "notes_on_the_results": {"notes": ["Aligned by the mean electrostatic potential, HSE06's valence-band top lies 0.81 eV below r²SCAN's, and its conduction-band bottom 0.36 eV above r²SCAN's, whose gap is 5.71 eV with the supercell's settings. Unless it is said below, a deep level stays put while those edges move, so its depth changes by that edge's shift.", "At a charge of +3, it has 5 O at 1.74 to 1.95 Å. At a charge of +2, with one unpaired electron and 41% of the atoms' spin on one Al, it has 3 O at 1.75 to 1.86 Å. At a charge of +1, it has 3 O at 1.77 to 2.03 Å. At a charge of 0, with one unpaired electron and 42% of the atoms' spin on one Ca, it has 3 O at 1.85 to 2.03 Å. At a charge of −1, it has 3 O at 2.08 Å, and one Ca atom has moved 1.0 Å away from it.", "At a charge of +3 the defect can capture an electron from the conduction-band bottom, which frees 3.72 eV. The atoms then move, by 3.9 amu^½ Å in mass-weighted distance, and give 1.69 eV to phonons, so the emission peaks at 2.03 eV. Of that relaxation, 0.38 eV is the correction for the cell's size, mostly for the ions' polarisation beyond it. The motion and its forces are only those within the cell. By the forces that set off that motion, the phonons' mean energy is 63 meV, and so the Huang–Rhys factor is 27. That makes the band 0.77 eV wide at half its height in the cold, and 0.84 eV at 300 K. The two states' parabolas cross 0.61 eV up, which is the classical barrier to capture without light. Any error in HSE06's gap passes into these energies. Stiff modes rule the phonons' mean energy, so the Huang–Rhys factor is a lower bound. The electron is taken from its band's edge, though by this method it first traps itself in this crystal, by 0.47 eV, which would lower the zero-phonon line by as much. In our tests in GaN, this method's emission peaks were 0.15 to 0.9 eV too low.", "O₂ is taken as no richer than at 1000 K and 1 bar, and all else is at 0 K. With the Fermi level less than 2.19 eV above the valence-band top its energy is below zero, so it would form until it had pushed the Fermi level back.", "The size correction reaches 2.1 eV, so the energy at a charge of +3 is less sure. The level (0/−1) lies inside r²SCAN's own conduction band, and would leave the gap if it moved with that edge to HSE06's. By this method, the last electron at a charge of −1 is bound hardly more deeply, if at all, than one that traps itself in the perfect crystal, which gains 0.47 eV with its self-interaction avoided. So it may belong or pass to the host, and that charge may not be stable. Each charge's spin was chosen in PBEsol, at a k-point that splits degenerate levels, so a higher one may be the true one. Only its likeliest places were calculated, so a lower one may have been missed. Only the nearest neighbours are listed, so longer bonds may be left out. HSE06 often makes so wide a gap too narrow, by a few tenths of an eV or, in the widest, by over 2 eV, so levels may lie further from one edge or both than is given, and one just inside the true gap may be missed. The edges' error also passes into the formation energies of charged states, and of those with a shallow or localised carrier."]}, "run_times": {"this_property": ["Our DFT code, r²SCAN single point (14 atoms, 60 k-points): 4 s on 4 vCPUs (AMD EPYC).", "Our DFT code, HSE06 single point with band energies (14 atoms, 36 k-points, bands at 4 k-points): 27 s on 16 vCPUs (AMD EPYC).", "Our DFT code, r²SCAN single point with band energies (14 atoms, 128 k-points, bands at 4 k-points): 10 s on 4 vCPUs (AMD EPYC).", "Our DFT code, r²SCAN DFPT Γ-point phonons, permittivity and Born charges with their ground state (14 atoms, 60 k-points, further k-points of its own for the field's response): 17 s on 16 vCPUs (AMD EPYC).", "pydefect, finite-size charge corrections, 14 runs: 1 to 3 s each on 4 vCPUs (AMD EPYC), summing to 29 s.", "Its runs, timed or not, include those on the perfect crystal, and any on an element, but not those behind its hull of competing phases."]}}